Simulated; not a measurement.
{"formula": "C16H26B2N2O8", "space_group": "P1", "property": "electric field gradients and quadrupole couplings", "method": {"name": "r²SCAN+rVV10", "program": "dft", "known_error": "In our tests on 74 crystals, 83 quadrupole couplings of various elements lay typically 10% from the measured ones, and within 25% four times in five, though small ones can be far off."}, "notes": ["The gradients are for atoms at rest. Vzz is the tensor's principal value of largest size. A coupling is the size of eQVzz/h, for the isotope's tabulated quadrupole moment Q (Stone, IAEA, INDC(NDS)-0833, 2021). A site's number counts its element's sites in the structure's order.", "Our tests had no ²H, and no ¹⁴N in a molecule. Where water or a CH₃, NH₃ or NH₄ group turns, a measured coupling is an average, and can be far smaller.", "The remaining notes are on the crystal's structure and ground state.", "In a crystal of molecules, the gap in r²SCAN+rVV10 was typically 35 to 45% narrower than by G₀W₀ in our tests."], "caution": "Some of these results are doubtful; see the notes after them.", "structure": {"cell": {"a": 6.709, "b": 7.265, "c": 9.819, "alpha": 81.24, "beta": 71.98, "gamma": 82.06}, "sites": [["C", "1a", 0, 0, 0], ["C", "1a", 0.0092, 0.2706, 0.4294], ["C", "1a", 0.0443, 0.8957, 0.1214], ["C", "1a", 0.1597, 0.0687, 0.8831], ["C", "1a", 0.1795, 0.589, 0.8274], ["C", "1a", 0.1835, 0.3794, 0.3241], ["C", "1a", 0.1857, 0.727, 0.6912], ["C", "1a", 0.2229, 0.3605, 0.1644], ["C", "1a", 0.2555, 0.8639, 0.1203], ["C", "1a", 0.3716, 0.0281, 0.8785], ["C", "1a", 0.3871, 0.6982, 0.5691], ["C", "1a", 0.4159, 0.9243, 0], ["C", "1a", 0.4608, 0.3681, 0.1004], ["C", "1a", 0.5459, 0.2551, 0.2176], ["C", "1a", 0.9038, 0.5288, 0.7405], ["C", "1a", 0.9533, 0.5353, 0.8805], ["H", "1a", 0.0296, 0.6995, 0.5414], ["H", "1a", 0.1214, 0.1498, 0.7905], ["H", "1a", 0.1454, 0.5257, 0.3435], ["H", "1a", 0.1312, 0.4725, 0.1166], ["H", "1a", 0.1702, 0.8711, 0.7139], ["H", "1a", 0.178, 0.2267, 0.1516], ["H", "1a", 0.2234, 0.6546, 0.9052], ["H", "1a", 0.29, 0.4656, 0.7992], ["H", "1a", 0.2942, 0.7895, 0.2149], ["H", "1a", 0.3647, 0.211, 0.4395], ["H", "1a", 0.4382, 0.4253, 0.3881], ["H", "1a", 0.5013, 0.5125, 0.0828], ["H", "1a", 0.5237, 0.3079, -0.0014], ["H", "1a", 0.5777, 0.8912, 0.0016], ["H", "1a", 0.5388, 0.1057, 0.2194], ["H", "1a", 0.5756, 0.7343, 0.3104], ["H", "1a", 0.6297, 0.2465, 0.5519], ["H", "1a", 0.7028, 0.2807, 0.2158], ["H", "1a", 0.7379, 0.5366, 0.7472], ["H", "1a", 0.7598, 0.741, 0.4612], ["H", "1a", 0.866, 0.0902, 0.6535], ["H", "1a", 0.8472, 0.6428, 0.9413], ["H", "1a", 0.8385, 0.0269, 0.9964], ["H", "1a", 0.883, 0.8146, 0.6784], ["H", "1a", 0.938, 0.4015, 0.9485], ["H", "1a", 0.9898, 0.4083, 0.6866], ["B", "1a", 0.5522, 0.0944, 0.7417], ["B", "1a", 0.8639, 0.8147, 0.2517], ["O", "1a", 0.0609, 0.1535, 0.5247], ["O", "1a", 0.3728, 0.6556, 0.4525], ["O", "1a", 0.5025, 0.2121, 0.6324], ["O", "1a", 0.5515, 0.722, 0.5957], ["O", "1a", 0.6828, 0.7874, 0.2249], ["O", "1a", 0.7564, 0.0352, 0.7401], ["O", "1a", 0.8294, 0.3119, 0.4145], ["O", "1a", 0.8926, 0.7749, 0.385], ["N", "1a", 0.391, 0.3153, 0.354], ["N", "1a", 0.9932, 0.7013, 0.6511]], "relaxed_in": "r²SCAN+rVV10", "starting_structure": "a measured one from the Crystallography Open Database"}, "values": {"sites": {"C1": {"Vzz_1e21_V_per_m2": 3.24, "asymmetry": 0.13}, "C2": {"Vzz_1e21_V_per_m2": 3.72, "asymmetry": 0.22}, "C3": {"Vzz_1e21_V_per_m2": 3.92, "asymmetry": 0.44}, "C4": {"Vzz_1e21_V_per_m2": 3.3, "asymmetry": 0.16}, "C5": {"Vzz_1e21_V_per_m2": 1.41, "asymmetry": 0.71}, "C6": {"Vzz_1e21_V_per_m2": 3.98, "asymmetry": 0.24}, "C7": {"Vzz_1e21_V_per_m2": 3.91, "asymmetry": 0.23}, "C8": {"Vzz_1e21_V_per_m2": 1.3, "asymmetry": 0.73}, "C9": {"Vzz_1e21_V_per_m2": 3.31, "asymmetry": 0.11}, "C10": {"Vzz_1e21_V_per_m2": 3.85, "asymmetry": 0.43}, "C11": {"Vzz_1e21_V_per_m2": 3.83, "asymmetry": 0.27}, "C12": {"Vzz_1e21_V_per_m2": 3.47, "asymmetry": 0.06}, "C13": {"Vzz_1e21_V_per_m2": 0.9, "asymmetry": 0.79}, "C14": {"Vzz_1e21_V_per_m2": 4.19, "asymmetry": 0.21}, "C15": {"Vzz_1e21_V_per_m2": 4.0, "asymmetry": 0.19}, "C16": {"Vzz_1e21_V_per_m2": 0.95, "asymmetry": 0.8}, "H1": {"Vzz_1e21_V_per_m2": 2.85, "asymmetry": 0.05, "isotope": "2H", "quadrupole_coupling_size_MHz": 0.197, "highest_NQR_line_MHz": 0.15}, "H2": {"Vzz_1e21_V_per_m2": 2.84, "asymmetry": 0.03, "isotope": "2H", "quadrupole_coupling_size_MHz": 0.196, "highest_NQR_line_MHz": 0.149}, "H3": {"Vzz_1e21_V_per_m2": 2.59, "asymmetry": 0.04, "isotope": "2H", "quadrupole_coupling_size_MHz": 0.179, "highest_NQR_line_MHz": 0.136}, "H4": {"Vzz_1e21_V_per_m2": 2.82, "asymmetry": 0.02, "isotope": "2H", "quadrupole_coupling_size_MHz": 0.195, "highest_NQR_line_MHz": 0.147}, "H5": {"Vzz_1e21_V_per_m2": 2.68, "asymmetry": 0.08, "isotope": "2H", "quadrupole_coupling_size_MHz": 0.186, "highest_NQR_line_MHz": 0.143}, "H6": {"Vzz_1e21_V_per_m2": 2.69, "asymmetry": 0.02, "isotope": "2H", "quadrupole_coupling_size_MHz": 0.186, "highest_NQR_line_MHz": 0.141}, "H7": {"Vzz_1e21_V_per_m2": 2.78, "asymmetry": 0.03, "isotope": "2H", "quadrupole_coupling_size_MHz": 0.192, "highest_NQR_line_MHz": 0.145}, "H8": {"Vzz_1e21_V_per_m2": 2.67, "asymmetry": 0.03, "isotope": "2H", "quadrupole_coupling_size_MHz": 0.185, "highest_NQR_line_MHz": 0.14}, "H9": {"Vzz_1e21_V_per_m2": 2.84, "asymmetry": 0.05, "isotope": "2H", "quadrupole_coupling_size_MHz": 0.196, "highest_NQR_line_MHz": 0.149}, "H10": {"Vzz_1e21_V_per_m2": 2.91, "asymmetry": 0.03, "isotope": "2H", "quadrupole_coupling_size_MHz": 0.201, "highest_NQR_line_MHz": 0.153}, "H11": {"Vzz_1e21_V_per_m2": 2.71, "asymmetry": 0.02, "isotope": "2H", "quadrupole_coupling_size_MHz": 0.187, "highest_NQR_line_MHz": 0.141}, "H12": {"Vzz_1e21_V_per_m2": 2.7, "asymmetry": 0.0, "isotope": "2H", "quadrupole_coupling_size_MHz": 0.186, "highest_NQR_line_MHz": 0.14}, "H13": {"Vzz_1e21_V_per_m2": 2.79, "asymmetry": 0.01, "isotope": "2H", "quadrupole_coupling_size_MHz": 0.193, "highest_NQR_line_MHz": 0.145}, "H14": {"Vzz_1e21_V_per_m2": 2.87, "asymmetry": 0.03, "isotope": "2H", "quadrupole_coupling_size_MHz": 0.198, "highest_NQR_line_MHz": 0.15}, "H15": {"Vzz_1e21_V_per_m2": 2.6, "asymmetry": 0.07, "isotope": "2H", "quadrupole_coupling_size_MHz": 0.18, "highest_NQR_line_MHz": 0.138}, "H16": {"Vzz_1e21_V_per_m2": 3.12, "asymmetry": 0.08, "isotope": "2H", "quadrupole_coupling_size_MHz": 0.215, "highest_NQR_line_MHz": 0.166}, "H17": {"Vzz_1e21_V_per_m2": 2.7, "asymmetry": 0.12, "isotope": "2H", "quadrupole_coupling_size_MHz": 0.187, "highest_NQR_line_MHz": 0.145}, "H18": {"Vzz_1e21_V_per_m2": 2.69, "asymmetry": 0.06, "isotope": "2H", "quadrupole_coupling_size_MHz": 0.186, "highest_NQR_line_MHz": 0.142}, "H19": {"Vzz_1e21_V_per_m2": 2.68, "asymmetry": 0.05, "isotope": "2H", "quadrupole_coupling_size_MHz": 0.186, "highest_NQR_line_MHz": 0.142}, "H20": {"Vzz_1e21_V_per_m2": 2.56, "asymmetry": 0.15, "isotope": "2H", "quadrupole_coupling_size_MHz": 0.177, "highest_NQR_line_MHz": 0.139}, "H21": {"Vzz_1e21_V_per_m2": 2.42, "asymmetry": 0.1, "isotope": "2H", "quadrupole_coupling_size_MHz": 0.167, "highest_NQR_line_MHz": 0.13}, "H22": {"Vzz_1e21_V_per_m2": 2.7, "asymmetry": 0.01, "isotope": "2H", "quadrupole_coupling_size_MHz": 0.186, "highest_NQR_line_MHz": 0.14}, "H23": {"Vzz_1e21_V_per_m2": 2.88, "asymmetry": 0.04, "isotope": "2H", "quadrupole_coupling_size_MHz": 0.199, "highest_NQR_line_MHz": 0.151}, "H24": {"Vzz_1e21_V_per_m2": 2.56, "asymmetry": 0.04, "isotope": "2H", "quadrupole_coupling_size_MHz": 0.177, "highest_NQR_line_MHz": 0.134}, "H25": {"Vzz_1e21_V_per_m2": 2.79, "asymmetry": 0.01, "isotope": "2H", "quadrupole_coupling_size_MHz": 0.193, "highest_NQR_line_MHz": 0.145}, "H26": {"Vzz_1e21_V_per_m2": 2.64, "asymmetry": 0.07, "isotope": "2H", "quadrupole_coupling_size_MHz": 0.183, "highest_NQR_line_MHz": 0.14}, "B1": {"Vzz_1e21_V_per_m2": 3.07, "asymmetry": 0.4, "Vzz_axis": "at 89° to its shortest bond (to O)", "isotope": "11B", "quadrupole_coupling_size_MHz": 3.02, "highest_NQR_line_MHz": 1.55}, "B2": {"Vzz_1e21_V_per_m2": 3.06, "asymmetry": 0.38, "Vzz_axis": "at 89° to its shortest bond (to O)", "isotope": "11B", "quadrupole_coupling_size_MHz": 3.0, "highest_NQR_line_MHz": 1.53}, "O1": {"Vzz_1e21_V_per_m2": -11.3, "asymmetry": 0.66, "isotope": "17O", "quadrupole_coupling_size_MHz": 7.01, "highest_NQR_line_MHz": 1.96}, "O2": {"Vzz_1e21_V_per_m2": -12.0, "asymmetry": 0.64, "isotope": "17O", "quadrupole_coupling_size_MHz": 7.45, "highest_NQR_line_MHz": 2.09}, "O3": {"Vzz_1e21_V_per_m2": 9.0, "asymmetry": 0.1, "isotope": "17O", "quadrupole_coupling_size_MHz": 5.57, "highest_NQR_line_MHz": 1.67}, "O4": {"Vzz_1e21_V_per_m2": -12.1, "asymmetry": 0.55, "isotope": "17O", "quadrupole_coupling_size_MHz": 7.49, "highest_NQR_line_MHz": 2.13}, "O5": {"Vzz_1e21_V_per_m2": 9.78, "asymmetry": 0.08, "isotope": "17O", "quadrupole_coupling_size_MHz": 6.05, "highest_NQR_line_MHz": 1.81}, "O6": {"Vzz_1e21_V_per_m2": 8.58, "asymmetry": 0.26, "isotope": "17O", "quadrupole_coupling_size_MHz": 5.31, "highest_NQR_line_MHz": 1.57}, "O7": {"Vzz_1e21_V_per_m2": -12.3, "asymmetry": 0.56, "isotope": "17O", "quadrupole_coupling_size_MHz": 7.6, "highest_NQR_line_MHz": 2.16}, "O8": {"Vzz_1e21_V_per_m2": 8.73, "asymmetry": 0.32, "isotope": "17O", "quadrupole_coupling_size_MHz": 5.41, "highest_NQR_line_MHz": 1.59}, "N1": {"Vzz_1e21_V_per_m2": 2.03, "asymmetry": 0.96, "isotope": "14N", "quadrupole_coupling_size_MHz": 1.01, "highest_NQR_line_MHz": 0.995}, "N2": {"Vzz_1e21_V_per_m2": 2.22, "asymmetry": 0.91, "isotope": "14N", "quadrupole_coupling_size_MHz": 1.1, "highest_NQR_line_MHz": 1.07}}}, "ground_state": {"method": "r²SCAN+rVV10", "program": "dft", "energy_above_hull_meV_per_atom": 142, "magnetic_order": "none"}, "notes_on_the_results": {"notes": ["By Löwdin's projections, B1's p orbital along the axis of Vzz holds 0.49 electrons, and the two across it 0.66 each on average; B2's p orbital along the axis of Vzz holds 0.49 electrons, and the two across it 0.66 each on average. These counts move charge from anions to cations, so they compare only between sites with like neighbours, and to about 0.03 electron. In our tests an imbalance of under 0.2 electron followed the gradient poorly.", "Where the asymmetry is near 1, Vzz's sign and axis say little.", "The remaining notes are on the crystal's structure and ground state.", "Its volume ends 7% smaller than in the measured structure from which it began. The calculation leaves out thermal and zero-point expansion."]}, "run_times": {"this_property": ["r²SCAN+rVV10 single point with electric field gradients (54 atoms, 96 k-points): 32 s on 16 vCPUs (AMD EPYC).", "r²SCAN+rVV10 single point (54 atoms, 96 k-points): 53 s on 16 vCPUs (AMD EPYC).", "Together these used 23 vCPU-minutes."]}}